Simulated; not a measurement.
{"formula": "Zn4As2P", "space_group": "Fd-3m", "property": "band gap", "method": {"name": "HSE06, without phonons or spin–orbit coupling", "program": "dft", "known_error": "In our tests HSE06 closed several narrow gaps, of up to 0.3 eV, and an optical one of 0.75 eV. A zero can also be false where the real crystal has a lower symmetry."}, "values": {"band_gap_eV": 0.0}, "structure": {"origin_choice": 2, "cell": {"a": 10.36}, "sites": [["Zn", "32e", 0.2459, 0.2459, 0.2459], ["As", "16c", 0, 0, 0], ["P", "8b", 0.375, 0.375, 0.375]], "relaxed_in": "r²SCAN", "starting_structure": "a calculated one from the Alexandria database"}, "ground_state": {"method": "r²SCAN", "program": "dft", "energy_above_hull_meV_per_atom": 97, "band_gap_eV": 0.0, "magnetic_order": "none"}, "run_times": {"this_property": ["HSE06 single point with band energies (14 atoms, 4×4×4 k-mesh, bands at 3 k-points): 38 s on 16 vCPUs (Intel Xeon)."]}}